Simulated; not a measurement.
{"formula": "MnPd5Ag2", "space_group": "I4/mmm", "property": "plasma frequency and Fermi velocity", "method": {"name": "r²SCAN", "program": "The DFT code and BoltzTraP2 26.3.1", "known_error": "In our tests on 28 metals, its plasma frequencies missed the measured ones by 13% in the median and were mostly too high, most of all in the magnets Fe and FeSn, at 1.7 and 2.6 times the measured."}, "notes": ["BoltzTraP2 interpolated the bands from 2669 irreducible k-points. The sums over the Fermi surface are at 300 K, without spin–orbit coupling. The plasma frequency is Drude's, unscreened. All electrons are taken to have one mean free path λ, which isn't calculated. Correlations that make electrons heavier are left out.", "These are the figures of the magnetic order that is given, and can change much with that order.", "The remaining notes are on the crystal's structure and ground state.", "r²SCAN can give a metal moments that are too large, or that the real one lacks, and can choose the wrong order."], "caution": "The crystal's structure or ground state is in some doubt; see the notes after the results.", "structure": {"cell": {"a": 3.954, "c": 15.808}, "sites": [["Mn", "2a", 0, 0, 0], ["Pd", "2b", 0, 0, 0.5], ["Pd", "8g", 0, 0.5, 0.1202], ["Ag", "4e", 0, 0, 0.2502]], "relaxed_in": "r²SCAN", "starting_structure": "a calculated one from the Alexandria database"}, "values": {"plasma_frequency_eV": 5.41, "rms_fermi_velocity_1e5_m_per_s": 4.84, "resistivity_times_mean_free_path_1e-16_ohm_m2": 11.4, "lowest_plasma_frequency_eV": 5.03, "highest_plasma_frequency_eV": 5.58, "resistivity_times_mean_free_path_along_best_axis_1e-16_ohm_m2": 10.2, "resistivity_times_mean_free_path_along_worst_axis_1e-16_ohm_m2": 15.0, "spin_polarisation_of_current_percent": 39}, "ground_state": {"method": "r²SCAN", "program": "dft", "energy_above_hull_meV_per_atom": 8, "magnetic_order": "ferromagnetic", "kind_of_order_is_decided_in_this_method": false}, "notes_on_the_results": {"notes": ["The plasma frequency is 5.58 eV in the ab plane and 5.03 along c, with a root mean square of 5.41.", "The resistivity times λ is 10.2 × 10⁻¹⁶ Ω m² in the ab plane and 15.0 along c, with a harmonic mean of 11.4.", "The mean plasma frequency is 4.51 eV for the majority spin and 2.99 eV for the minority spin, which add in squares. In these sums the two spins have 0.20 and 0.53 states per eV and atom, with root-mean-square velocities of 7.68 and 3.14 × 10⁵ m/s. With one relaxation time, the current's spin polarisation is 39%, in favour of the majority spin.", "The remaining notes are on the crystal's structure and ground state.", "The magnetic order is undecided, since the lowest states are too close to rank with confidence."]}, "run_times": {"this_property": ["r²SCAN single point with band energies, 16 runs (8 atoms, 1,600 k-points, spin-polarised): from 22 s (bands at 65 k-points) to 38 s (bands at 320 k-points) on 16 vCPUs (AMD EPYC), summing to 7.8 min.", "BoltzTraP2, band interpolation and Boltzmann transport, 5 runs (8 atoms, 14 bands): from 15 s (65 irreducible k-points) to 65 s (2,669 irreducible k-points) on 4 vCPUs (AMD EPYC), summing to 2.7 min.", "Together these used 2.3 vCPU-hours."]}}